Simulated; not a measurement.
{"formula": "LaMgB12", "space_group": "P4/mmm", "property": "plasma frequency and Fermi velocity", "method": {"name": "r²SCAN", "program": "The DFT code and BoltzTraP2 26.3.1", "known_error": "In our tests on 28 metals, its plasma frequencies missed the measured ones by 13% in the median and were mostly too high, most of all in the magnets Fe and FeSn, at 1.7 and 2.6 times the measured."}, "notes": ["BoltzTraP2 interpolated the bands from 147 irreducible k-points. The sums over the Fermi surface are at 300 K, without spin–orbit coupling. The plasma frequency is Drude's, unscreened. All electrons are taken to have one mean free path λ, which isn't calculated. Correlations that make electrons heavier are left out."], "structure": {"cell": {"a": 4.123, "c": 8.267}, "sites": [["La", "1a", 0, 0, 0], ["Mg", "1b", 0, 0, 0.5], ["B", "2h", 0.5, 0.5, 0.1013], ["B", "2h", 0.5, 0.5, 0.4009], ["B", "8t", 0.2004, 0.5, 0.2528]], "relaxed_in": "r²SCAN", "starting_structure": "a calculated one from the Alexandria database"}, "values": {"plasma_frequency_eV": 3.56, "rms_fermi_velocity_1e5_m_per_s": 7.72, "resistivity_times_mean_free_path_1e-16_ohm_m2": 30.6, "lowest_plasma_frequency_eV": 3.2, "highest_plasma_frequency_eV": 3.72, "resistivity_times_mean_free_path_along_best_axis_1e-16_ohm_m2": 27.6, "resistivity_times_mean_free_path_along_worst_axis_1e-16_ohm_m2": 38.8}, "ground_state": {"method": "r²SCAN", "program": "dft", "energy_above_hull_meV_per_atom": 76, "magnetic_order": "none"}, "notes_on_the_results": {"notes": ["The plasma frequency is 3.72 eV in the ab plane and 3.20 along c, with a root mean square of 3.56. On their own k-mesh, these sums have 0.082 states per eV and atom at the Fermi level.", "The resistivity times λ is 27.6 × 10⁻¹⁶ Ω m² in the ab plane and 38.8 along c, with a harmonic mean of 30.6."]}, "run_times": {"this_property": ["r²SCAN single point with band energies (14 atoms, 294 k-points, bands at 65 k-points): 14 s on 4 vCPUs (Intel Xeon).", "r²SCAN single point with band energies, 2 runs (14 atoms, 294 k-points): 5 s (bands at 147 k-points) and 17 s (bands at 320 k-points) on 16 vCPUs.", "BoltzTraP2, band interpolation and Boltzmann transport, 2 runs (14 atoms, 2 bands): 3 s (65 irreducible k-points) and 4 s (147 irreducible k-points) on 4 vCPUs (AMD EPYC).", "Together these used 7.3 vCPU-minutes."]}}